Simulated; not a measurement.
{"formula": "Sr3SnO", "space_group": "Pm-3m", "property": "point defect", "of": {"defect": "O vacancy"}, "method": {"name": "HSE06 supercell at one k-point, with the atoms held where r²SCAN+rVV10 left them after a search in PBEsol, and corrected for its size", "program": "VASP 6.6.1, with our DFT code for the band gap and the permittivities, our DFT code for the step to the valence-band top, and pydefect 0.10.1 for the correction", "known_error": "Seven anion vacancies' levels were 0.5 eV from measured ones on average; those tests had no host whose gap r²SCAN closes. Any check of this hybrid's levels against measurement, here or in the notes, used r²SCAN's step from the supercell's highest filled level to the valence-band top. None was repeated with the hybrid's own step, which is used here. That step is calculated in our DFT code, and is taken to be the same in VASP."}, "notes": ["The values leave out spin–orbit coupling."], "caution": "Some of these results are doubtful; see the notes after them.", "values": {"host_band_gap_eV": 0.16, "stable_charges": [1, 0], "further_charges_may_be_stable": true, "transition_levels": [{"charges": "+1/0", "above_valence_band_eV": 0.07, "below_conduction_band_eV": 0.08}]}, "structure": {"cell": {"a": 5.121}, "sites": [["Sr", "3c", 0, 0.5, 0.5], ["Sn", "1a", 0, 0, 0], ["O", "1b", 0.5, 0.5, 0.5]], "relaxed_in": "r²SCAN+rVV10", "starting_structure": "a calculated one from the Materials Project"}, "ground_state": {"method": "r²SCAN+rVV10", "program": "our DFT code", "energy_above_hull_meV_per_atom": 0, "magnetic_order": "none"}, "notes_on_the_results": {"notes": ["Charges from +2 to 0 were calculated, in a supercell of 50 atoms whose images lie 11.5 Å apart. There, at one mean-value k-point, away from Γ, VASP relaxed five defect structures with PBEsol, and then, with r²SCAN+rVV10, the best at each charge that the defect held. A relaxation stops, often at its first step in the second functional, once it is predicted to gain under 4 meV more in the first or 8 meV in the second, and that gain is counted. One that runs out of steps may have up to 50 meV left. The size correction (after Kumagai and Oba) uses a static permittivity of 47, from our DFT code's perturbation theory with r²SCAN. That functional gives this crystal next to no gap, so the permittivity is a rough one, from a coarse k-mesh that avoids the points of high symmetry.", "VASP then ran HSE06 on two of the defect's structures and on the perfect cell, with the atoms held. Those are the states that were stable in r²SCAN or might become so, and the hybrid hasn't tested any other charge. The valence-band top is the perfect cell's highest level, moved by HSE06's own step from its k-point to the true top, and the gap of 0.2 eV is HSE06's by our DFT code. The step from the perfect cell's highest filled level to the valence-band top is 0.66 eV, by two HSE06 runs in our DFT code on r²SCAN+rVV10's structures: the perfect supercell at its one k-point, and the crystal's own cell on a k-mesh. Having only one k-point shifts that level, usually downwards through the exact exchange, and counting the step from it cancels that error.", "As the Fermi level rises through the gap, the defect's charge goes from +1 to 0. (+1/0) lies 0.07 eV above the valence-band top and 0.08 eV below the conduction-band bottom. No negative state was found to be stable in the gap.", "Counting from the valence-band top, the study from r²SCAN+rVV10's energies, in the same gap, has (+1/0) at 0.15 eV.", "At a charge of +1, with one unpaired electron and 74% of the atoms' spin on six Sr, its 6 nearest Sr (at first 2.56 Å away) move about 0.15 Å outwards. At a charge of 0, its 6 nearest Sr (at first 2.56 Å away) move about 0.05 Å outwards.", "No run was made at a negative charge, since the search stops where PBEsol shows no level of the defect's own for more electrons, so such a state isn't ruled out.", "The level (+1/0) lies so near the valence-band top that the charge +1 may not be stable.", "The remaining notes are on the crystal's structure and ground state.", "The ground state's bands, in r²SCAN+rVV10, touch or overlap only slightly, and that functional can close a real gap."]}, "run_times": {"this_property": ["Our DFT code, r²SCAN single point, 2 runs (5 atoms): 6 s (5×5×5 k-mesh) and 9 s (686 k-points) on 4 vCPUs (AMD EPYC).", "Our DFT code, r²SCAN single point with band energies, 4 runs (5 atoms): from 5 s (128 k-points, bands at 4 k-points) to 22 s (500 k-points, bands at 204 k-points) on 4 vCPUs (AMD EPYC), summing to 47 s.", "Our DFT code, HSE06 single point (5 atoms, 108 k-points): 8 s on 16 vCPUs (AMD EPYC).", "Our DFT code, HSE06 single point with band energies, 3 runs (5 atoms, 108 k-points, bands at 2 k-points): 16 to 23 s each on 16 vCPUs (AMD EPYC), summing to 59 s.", "Our DFT code, r²SCAN DFPT permittivity and Born charges with their ground state (5 atoms, 54 k-points): 31 s on 4 vCPUs (AMD EPYC).", "Our DFT code, r²SCAN DFPT Γ-point phonons with their ground state (5 atoms, 54 k-points): 1.8 min on 4 vCPUs (AMD EPYC).", "pydefect, finite-size charge corrections, 6 runs: 2 to 3 s each on 4 vCPUs, summing to 13 s.", "Our DFT code, HSE06 single point of the perfect supercell for the step to the valence-band top (50 atoms, 1 k-point): 41 s on 16 vCPUs (Intel Xeon).", "Our DFT code, HSE06 single point with band edges for the step to the valence-band top (5 atoms, 125 k-points): 18 s on 16 vCPUs (Intel Xeon).", "Its runs, timed or not, include those on the perfect crystal, and the semilocal search for the defect's structures."]}}